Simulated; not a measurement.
{"formula": "Cu5Ag2", "space_group": "C2/m", "property": "electric field gradients and quadrupole couplings", "method": {"name": "r²SCAN", "program": "dft", "known_error": "In our tests on 74 crystals, 83 quadrupole couplings of various elements lay typically 10% from the measured ones, and within 25% four times in five, though small ones can be far off."}, "caution": "Some of these results are doubtful; see the notes after them.", "values": {"sites": null}, "structure": {"cell": {"a": 10.724, "b": 2.716, "c": 6.597, "beta": 106.24}, "sites": [["Cu", "2a", 0, 0, 0], ["Cu", "4i", 0.2907, 0, 0.867], ["Cu", "4i", 0.4116, 0, 0.246], ["Ag", "4i", 0.1282, 0, 0.4287]], "relaxed_in": "r²SCAN", "starting_structure": "a calculated one from the Open Quantum Materials Database"}, "ground_state": {"method": "r²SCAN", "program": "dft", "energy_above_hull_meV_per_atom": 85, "magnetic_order": "none"}, "notes_on_the_results": {"notes": ["The gradients are for atoms at rest. Vzz is the tensor's principal value of largest size, in 10²¹ V/m², and η its asymmetry. C_Q is the size of eQVzz/h, for ⁶³Cu, which has spin 3/2 and Q = −220 mb (Stone, IAEA, INDC(NDS)-0833, 2021). A site's number counts its element's sites in the structure's order. None is given as a value, since a gradient at Cu didn't settle.", "At Cu1, Vzz = +0.49 towards a neighbouring Ag and η = 0.93, so ⁶³Cu has C_Q = 2.58 MHz and its NQR line at 1.46 MHz. A coarser mesh of k-points changes it by 21%.", "The gradient at Cu2 didn't settle, since its Vzz of about −0.30 changes by 0.15 on a coarser mesh of k-points.", "The gradient at Cu3 didn't settle, since its Vzz of about +0.23 changes by 0.12 on a coarser mesh of k-points.", "By Löwdin's projections, Cu1's d orbitals hold 9.81 electrons, and dxy + dx²−y² − (dxz + dyz)/2 − dz² is −0.01, with z along the axis of Vzz. These counts move charge from anions to cations, so they compare only between sites with like neighbours, and to about 0.03 electron. A positive imbalance makes Vzz more positive, but uneven p orbitals, which aren't counted, often outweigh it.", "Vzz at other sites: Ag +1.35.", "At another element's site that isn't called unsure, a coarser mesh of k-points may change the gradient by up to a quarter, or by 0.04 × 10²¹ V/m² where it is small."]}, "run_times": {"this_property": ["r²SCAN single point with electric field gradients, 2 runs (7 atoms): 43 s (2,304 k-points) and 86 s (4,500 k-points) on 16 vCPUs (Intel Xeon).", "r²SCAN single point (7 atoms, 972 k-points): 92 s on 4 vCPUs (Intel Xeon).", "Together these used 41 vCPU-minutes."]}}